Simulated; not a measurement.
{"formula": "HoPaS4", "space_group": "P2/m", "property": "effective masses", "method": {"name": "r²SCAN+rVV10 without spin–orbit coupling or phonons, as the bare bands' conductivity masses, averaged over each edge's carriers at 300 K", "program": "Our DFT code and BoltzTraP2 26.3.1"}, "notes": ["The layers lie in the bc plane.", "A carrier's mass is the harmonic mean over directions.", "The distance to the next band is the least at one k-point, among the states within 0.1 eV of the edge.", "Real 4f levels, which are left out, can lie within the gap, and then take the place of a band edge.", "In reality an actinide's 5f bands are much changed by spin–orbit coupling and by correlation, which are left out, so the figures for any edge that is made of them are only a rough guide.", "Coordinates of k are in the reciprocal axes of the conventional cell.", "The remaining notes are on the crystal's structure and ground state.", "Few compounds of Pa have been made, so a missing competing phase is likelier than usual.", "Ho is calculated as trivalent, with its 4f electrons held in the core, so their moment and levels are left out. Its PAW file is pslibrary's, regenerated with an added f projector that was set by agreement with VASP.", "The gap in r²SCAN+rVV10 is typically 20 to 30% too narrow, by our tests.", "With spin–orbit coupling a gap in r²SCAN+rVV10 is usually too narrow, so it needn't be nearer the real one than the gap without.", "The ground state's values with spin–orbit coupling are our DFT code's without it, plus the changes that VASP finds in r²SCAN, since our DFT code can't add it with our PAW files that hold 4f electrons in the core."], "caution": "Some of these results are doubtful; see the notes after them.", "values": {"electron_mass_mₑ": 4.7, "electron_masses_by_direction_mₑ": {"along b": 3.0, "at 2° from the normal to the ab plane": 4.7, "at 2° from a": 10}, "electron_mass_within_layers_mₑ": 3.8, "electron_density_of_states_mass_mₑ": 8.4, "effective_density_of_conduction_states_at_300_K_per_cm3": 6.1e+20, "conduction_bottom_at": "zone-boundary point k = (0.5, 0.5, 0)", "distance_to_the_next_conduction_band_eV": 0.01, "hole_mass_mₑ": 1.0, "hole_masses_by_direction_mₑ": {"at 7° from [10−1]": 0.57, "along b": 1.2, "at 14° from [101]": 2.9}, "hole_mass_within_layers_mₑ": 0.87, "hole_density_of_states_mass_mₑ": 1.9, "effective_density_of_valence_states_at_300_K_per_cm3": 6.4e+19, "valence_top_at": "zone-boundary point k = (0, 0, 0.5)", "distance_to_the_next_valence_band_eV": 0.5}, "structure": {"cell": {"a": 6.137, "b": 4.047, "c": 6.854, "beta": 111.04}, "sites": [["Ho", "1a", 0, 0, 0], ["Pa", "1f", 0, 0.5, 0.5], ["S", "2m", 0.2417, 0, 0.7344], ["S", "2n", 0.2362, 0.5, 0.2517]], "relaxed_in": "r²SCAN+rVV10", "starting_structure": "a calculated one from the Alexandria database"}, "ground_state": {"method": "r²SCAN+rVV10", "program": "our DFT code", "energy_above_hull_meV_per_atom": 53, "magnetic_order_without_4f_moments": "none"}, "notes_on_the_results": {"notes": ["The remaining notes are on the crystal's structure and ground state.", "The ground state's band edges weren't searched for again with spin–orbit coupling, so its gap with that may be too wide."], "on_the_method": {"known_error": "We have no test on bands as narrow as its electrons', whose masses depend strongly on the functional, and whose real carriers often hop as small polarons."}}, "run_times": {"this_property": ["Our DFT code, r²SCAN+rVV10 single point with band energies (6 atoms, 54 k-points, bands at 100 k-points): 14 s on 4 vCPUs (Intel Xeon).", "Our DFT code, r²SCAN+rVV10 single point with band energies, 4 runs (6 atoms, 54 k-points): from 7 s (bands at 320 k-points) to 14 s (bands at 259 k-points) on 16 vCPUs (Intel Xeon), summing to 44 s.", "BoltzTraP2, band interpolation and Boltzmann transport (6 atoms, 6 bands, 605 irreducible k-points): 6 s on 4 vCPUs (AMD EPYC).", "Together these used 13 vCPU-minutes."]}}